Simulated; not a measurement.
{"formula": "Zr2ZnP", "space_group": "P2_1/m", "property": "electric field gradients and quadrupole couplings", "method": {"name": "r²SCAN", "program": "dft", "known_error": "In our tests on 74 crystals, 83 quadrupole couplings of various elements lay typically 10% from the measured ones, and within 25% four times in five, though small ones can be far off."}, "notes": ["The gradients are for atoms at rest. Vzz is the tensor's principal value of largest size. A coupling is the size of eQVzz/h, for the isotope's tabulated quadrupole moment Q (Stone, IAEA, INDC(NDS)-0833, 2021). A site's number counts its element's sites in the structure's order."], "caution": "Some of these results are doubtful; see the notes after them.", "structure": {"cell": {"a": 5.332, "b": 3.708, "c": 7.585, "beta": 110.15}, "sites": [["Zr", "2e", 0.1997, 0.25, 0.4196], ["Zr", "2e", 0.7302, 0.25, 0.9362], ["Zn", "2e", 0.6203, 0.25, 0.2909], ["P", "2e", 0.1363, 0.25, 0.7912]], "relaxed_in": "r²SCAN", "starting_structure": "a calculated one from the Alexandria database"}, "values": {"sites": {"Zr1": {"Vzz_1e21_V_per_m2": 2.86, "asymmetry": 0.42, "isotope": "91Zr", "quadrupole_coupling_size_MHz": 12.2, "highest_NQR_line_MHz": 3.54}, "Zr2": {"Vzz_1e21_V_per_m2": 2.9, "asymmetry": 0.95, "isotope": "91Zr", "quadrupole_coupling_size_MHz": 12.3, "highest_NQR_line_MHz": 3.29}, "Zn": {"Vzz_1e21_V_per_m2": -4.39, "asymmetry": 0.91, "Vzz_axis": "at 86° to its shortest bond (to P)", "isotope": "67Zn", "quadrupole_coupling_size_MHz": 12.9, "highest_NQR_line_MHz": 3.47}, "P": {"Vzz_1e21_V_per_m2": 2.04, "asymmetry": 0.69}}}, "ground_state": {"method": "r²SCAN", "program": "dft", "energy_above_hull_meV_per_atom": 40, "magnetic_order": "none"}, "notes_on_the_results": {"notes": ["At Zr1, Zr2 and P, a coarser mesh of k-points may change the gradient by up to a quarter, or by 0.04 × 10²¹ V/m² where it is small.", "Where the asymmetry is near 1, Vzz's sign and axis say little."]}, "run_times": {"this_property": ["r²SCAN single point with electric field gradients, 2 runs (8 atoms): 18 s (1,350 k-points) and 31 s (2,816 k-points) on 16 vCPUs (AMD EPYC)."]}}